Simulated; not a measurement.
{"formula": "CsZnAlF6", "space_group": "Imma", "property": "effective masses", "method": {"name": "r²SCAN without spin–orbit coupling or phonons, as the bare bands' conductivity masses, averaged over each edge's carriers at 300 K", "program": "The DFT code and BoltzTraP2 26.3.1", "known_error": "We have no test on bands as narrow as its holes', whose masses depend strongly on the functional, and whose real carriers often hop as small polarons, while in our tests the electrons' masses of 12 semiconductors were 8% off HSE06's."}, "notes": ["A carrier's mass is the harmonic mean over directions.", "The distance to the next band is the least at one k-point, among the states within 0.1 eV of the edge.", "The remaining notes are on the crystal's structure and ground state.", "The gap of a halide in r²SCAN is typically 25 to 35% too narrow, by our tests."], "values": {"electron_mass_mₑ": 0.52, "electron_masses_by_direction_mₑ": {"along b": 0.5, "along c": 0.53, "along a": 0.53}, "electron_density_of_states_mass_mₑ": 0.51, "effective_density_of_conduction_states_at_300_K_per_cm3": 9.2e+18, "conduction_bottom_at": "Γ", "distance_to_the_next_conduction_band_eV": 2.52, "hole_mass_mₑ": 3.0, "hole_masses_by_direction_mₑ": {"along b": 1.3, "along a": 9.0, "along c": 11}, "hole_density_of_states_mass_mₑ": 3.9, "effective_density_of_valence_states_at_300_K_per_cm3": 1.9e+20, "valence_top_at": "Γ", "distance_to_the_next_valence_band_eV": 0.58}, "structure": {"cell": {"a": 7.079, "b": 7.234, "c": 10.142}, "sites": [["Cs", "4e", 0, 0.25, 0.6202], ["Zn", "4a", 0, 0, 0], ["Al", "4c", 0.25, 0.25, 0.25], ["F", "4e", 0, 0.25, 0.2955], ["F", "4e", 0, 0.25, 0.9201], ["F", "16j", 0.2102, 0.0738, 0.1287]], "relaxed_in": "r²SCAN", "starting_structure": "a calculated one from the Alexandria database"}, "ground_state": {"method": "r²SCAN", "program": "dft", "energy_above_hull_meV_per_atom": 0, "magnetic_order": "none"}, "run_times": {"this_property": ["r²SCAN single point with band energies (18 atoms, 48 k-points, bands at 38 k-points): 21 s on 4 vCPUs (Intel Xeon).", "r²SCAN single point with band energies, 4 runs (18 atoms, 48 k-points): from 10 s (bands at 222 k-points) to 18 s (bands at 320 k-points) on 16 vCPUs (AMD EPYC), summing to 54 s.", "BoltzTraP2, band interpolation and Boltzmann transport (18 atoms, 3 bands, 489 irreducible k-points): 5 s on 4 vCPUs (AMD EPYC).", "Together these used 16 vCPU-minutes."]}}